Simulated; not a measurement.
{"compound": "Li4(C4F9O)4", "formula": "C16F36Li4O4", "g_per_mol": 967.9, "ligands_with_charges_guessed_from_their_bond_lengths": {"C4F9O": "[O-]C(C(F)(F)F)(C(F)(F)F)C(F)(F)F, bound 1 by 1 O to 3 metal atoms, 3 by 1 F and 1 O to 3 metal atoms"}, "crystal": "The start is a measured structure (Reisinger et al., 2007, Organometallics 26 2096; COD 4086071). As it's used here, it's in P2_1/c and is made of molecules, with 4 C16F36Li4O4 in a primitive cell.", "method": "Plane-wave PAW DFT in VASP 6.6.1, at 520 eV, without spin–orbit coupling. rev-vdW-DF2 relaxed the crystal, with its cell and in its starting symmetry unless a mode at Γ proved clearly unstable, and the free molecule. r²SCAN-D4, r²SCAN+rVV10 and, in all but the dearest crystals, PBE0-D4 are single points on those structures. The compound is taken to stay this crystal and to evaporate whole: melting, other crystal forms, the loss of a ligand and decomposition weren't calculated, so a value doesn't show that it can be sublimed. Each molecule is in a cube that keeps it over 9 Å from its images, with a dipole correction. The crystal's k-mesh is 2×1×1 for its energies, in a primitive cell of 11.1×16.5×16.7 Å, and repeats over at least 10.5 Å for its relaxation. PBE0's exact exchange is cut off at 7 Å in both phases. No other size of molecule was tried in the vapour. Its vibrations weren't calculated, so it has no vapour pressure, and the crystal's stability is untested.", "known_errors": ["In a check against measurements, rev-vdW-DF2 met our marks for enthalpies and temperatures, but missed our mark for changes between like compounds. They're mostly halides, carbonyls, cyclopentadienyls and β-diketonates, with no amide or alkoxide. Some vibrations, single points and gases' shapes were redone after its first scores.", "On 69 measured crystals the enthalpy's mean error was 13% in rev-vdW-DF2, 13% in r²SCAN-D4, 19% in r²SCAN+rVV10 and 11% in PBE0-D4, with biases of +8%, +3%, +17% and +3%. Part of that is the measurements', as two of one compound differ by 13% on average, in the 39 that have several. In rev-vdW-DF2 the change between 92 like pairs was off by 14 kJ/mol (81% of its mean size), with the right sign in 40 of the 53 changes of 10 kJ/mol or more.", "On 29, the kelvins at which a measured pressure is reached were off by 8%, 12%, 8% and 12%, in that order of methods, and the pressures by a mean 1.0, 1.6, 1.0 and 1.7 powers of ten. For the 16 metal-organics, hypothetical packings included, log10 of the calculated pressure over the measured one averaged +1.2, +1.9, +0.1 and +2.4, and 9 M(acac)3's entropies of sublimation were 12 to 20% too high, which r²SCAN+rVV10's high enthalpies offset.", "Hypothetical packings were off by 24% in 25 enthalpies and 15% in 6 temperatures, in rev-vdW-DF2. The worst temperature, ZrBr4's, was off by -44%.", "A second DFT program, our DFT code, repeated 44 early crystals' static energies on the same structures. It differed by a mean 1.5% in r²SCAN+rVV10, but was always lower in rev-vdW-DF2: by 4 to 7% for compounds with carbon, and by up to 18% for halides.", "In small crystals, 680 eV (six tested) or finer grids (five) moved the static energies by 0.6% at most. Another 3 Å on the least vacuum and the mesh's least repeat (eleven) moved them by up to 0.3%, or 2% in SbI3. A larger cell for the vibrations moved six crystals' entropies by up to 1.6%, and their lowest optical modes by up to 7%, but in 39 whose first cell had forces of over 0.04 eV/Å it moved the entropy by up to 6%, and in 17 of those a low mode by 10 to 58%. ", "For a random 30 early molecules of over 35 atoms, a longer search of the gas's shapes, from another seed, gained at most 0.6 kJ/mol (0.3% of the static energy). "], "spin": {"net_unpaired_electrons": "0", "about": "No other spin of the crystal's own molecule was calculated. The monomer's spin was chosen separately."}, "sublimation": [{"change": "Li4(C4F9O)4, crystal → Li4(C4F9O)4, gas", "static_energy_kJ_per_mol": {"rev-vdW-DF2": 105.5, "r²SCAN-D4": 103.0, "r²SCAN+rVV10": 138.4, "PBE0-D4": 89.0, "range": "49.4 kJ/mol, 45% of their mean size"}, "enthalpy_at_298_K_kJ_per_mol_guessed_as_2RT_less": {"rev-vdW-DF2": 100.5, "r²SCAN-D4": 98.0, "r²SCAN+rVV10": 133.4, "PBE0-D4": 84.1, "range": "49.3 kJ/mol, 47% of their mean size"}}, {"change": "1/4 Li4(C4F9O)4, crystal → LiC4F9O (the monomer), gas", "static_energy_kJ_per_mol": {"rev-vdW-DF2": 187.0, "r²SCAN-D4": 194.4, "r²SCAN+rVV10": 207.8, "PBE0-D4": 187.6, "range": "20.8 kJ/mol, 11% of their mean size"}, "enthalpy_at_298_K_kJ_per_mol_guessed_as_2RT_less": {"rev-vdW-DF2": 182.0, "r²SCAN-D4": 189.5, "r²SCAN+rVV10": 202.9, "PBE0-D4": 182.7, "range": "20.9 kJ/mol, 11% of their mean size"}}], "parts_of_the_first_static_energy_kJ_per_mol": {"parting_the_rigid_molecules_in_rev-vdW-DF2": 110.4, "their_relaxing_in_the_gas_in_rev-vdW-DF2": -5.0, "the_D4_term_of_r²SCAN-D4": 72.2, "the_D4_term_of_PBE0-D4": 107.9}, "in_rev-vdW-DF2": {"mean_bonds_Å": {"measured": {"Li–F": 2.246, "Li–O": 1.961, "Li to Li (bridged, and perhaps no bond)": 2.733}, "relaxed_crystal": {"Li–F": 2.176, "Li–O": 1.966, "Li to Li (bridged, and perhaps no bond)": 2.744}, "gas": {"Li–F": 2.386, "Li–O": 1.962, "Li to Li (bridged, and perhaps no bond)": 2.755}}, "crystal": {"density_g_per_cm3": 2.175, "short_contacts_between_molecules_Å": {"F···F": 2.73, "F···C": 3.33, "C···C": 4.09, "F···Li": 3.71}, "space_group": "P2_1/c", "hall_symbol": "-P 2ybc", "cell_Å_and_degrees": [16.473, 11.075, 16.728, 90.0, 104.397, 90.0], "fractional_sites": "F 0.4740 0.1778 0.4353; F 0.4269 0.2992 0.3298; F 0.3385 0.1971 0.3814; F 0.3964 0.8715 0.2913; F 0.5059 0.9368 0.3858; F 0.3793 0.9576 0.4039; F 0.5598 0.1440 0.3083; F 0.5041 0.0005 0.2215; F 0.4636 0.1875 0.1947; F 0.1011 0.7950 0.3167; F 0.2173 0.8034 0.2743; F 0.1930 0.9388 0.3609; F 0.0855 0.7702 0.1398; F 0.0351 0.9385 0.0785; F 0.9776 0.8566 0.1714; F 0.1903 0.7854 0.0101; F 0.3066 0.7867 0.1079; F 0.3090 0.7386 0.9806; F 0.3836 0.9388 0.9213; F 0.4344 0.9062 0.0540; F 0.3989 0.0892 0.0097; F 0.1799 0.3841 0.2403; F 0.2925 0.4555 0.2098; F 0.1704 0.5424 0.1591; F 0.0824 0.2412 0.0108; F 0.0488 0.3484 0.1076; F 0.0801 0.4399 0.0027; F 0.0130 0.1149 0.1848; F 0.0204 0.0256 0.3035; F 0.2412 0.1041 0.9083; F 0.2069 0.9181 0.8682; F 0.2576 0.5047 0.0373; F 0.2192 0.3376 0.9679; F 0.1221 0.1456 0.2887; F 0.3296 0.3375 0.0728; F 0.1445 0.0097 0.9534; O 0.3398 0.0874 0.2419; O 0.1748 0.0031 0.1869; O 0.2780 0.0157 0.0776; O 0.2174 0.2307 0.1329; C 0.4149 0.1912 0.3634; C 0.4254 0.9625 0.3474; C 0.4878 0.1041 0.2576; C 0.1555 0.8711 0.2941; C 0.0516 0.8780 0.1522; C 0.2731 0.8130 0.0256; C 0.3770 0.9704 0.9977; C 0.2092 0.4347 0.1786; C 0.1002 0.3463 0.0558; C 0.0650 0.0589 0.2498; C 0.2201 0.9946 0.9329; C 0.2498 0.3842 0.0443; C 0.4136 0.0865 0.3001; C 0.1144 0.9544 0.2193; C 0.2869 0.9512 0.0114; C 0.1951 0.3438 0.1045; Li 0.2860 0.9413 0.1865; Li 0.2298 0.1534 0.2397; Li 0.3285 0.1622 0.1319; Li 0.1665 0.0802 0.0808"}, "gas": {"Li4(C4F9O)4": {"search": "The learned potential OrbMol-v2 relaxed 40 shaken starts, with any groups turned, and no other isomer tried. DFT relaxed the shape that it has in the crystal's start, and the potential's lowest. The second ended lower, by 0.9 kJ/mol.", "ligand_atoms_at_bonding_distance": "Li has 3 O; Li has 1 F and 3 O (×3)", "dipole_D": 0.0, "structure_Å": "F 0.501 -4.389 2.644; F -1.018 -3.071 1.747; F 0.363 -4.183 0.463; F 3.051 -3.910 1.381; F 2.515 -2.658 -0.350; F 3.586 -1.781 1.346; F 1.902 -0.488 3.108; F 0.293 -1.794 3.814; F 2.364 -2.522 3.816; F 4.281 2.840 -0.338; F 2.964 1.859 1.130; F 4.167 0.650 -0.242; F 1.633 3.892 -0.179; F 0.401 3.161 -1.834; F 2.414 3.964 -2.229; F -0.712 3.832 1.629; F 0.249 2.298 2.859; F -1.543 3.341 3.601; F -3.578 1.300 3.466; F -1.577 0.501 3.887; F -2.809 -0.425 2.333; F 0.367 -2.387 -2.771; F -1.283 -3.541 -1.913; F -1.372 -2.915 -4.016; F -1.828 1.102 -2.993; F -0.530 -0.194 -4.187; F -2.710 -0.382 -4.361; F 1.814 1.486 -3.514; F 3.924 1.604 -2.921; F -3.917 1.449 0.636; F -3.534 3.424 1.514; F -3.798 -2.354 -2.557; F -3.837 -0.318 -1.740; F 2.736 -0.189 -2.448; F -3.066 -1.962 -0.517; F -2.413 2.761 -0.262; O 0.693 -1.267 0.918; O 1.244 0.985 -0.643; O -1.014 0.944 1.005; O -0.923 -0.662 -1.280; C 0.281 -3.514 1.640; C 2.624 -2.680 1.022; C 1.461 -1.792 3.125; C 3.445 1.795 -0.159; C 1.691 3.226 -1.359; C -0.971 2.820 2.494; C -2.467 0.780 2.902; C -1.002 -2.532 -2.775; C -1.695 -0.173 -3.494; C 2.701 1.185 -2.533; C -2.951 2.352 0.937; C -3.118 -1.466 -1.801; C 1.241 -2.270 1.645; C 2.228 1.764 -1.151; C -1.816 1.692 1.800; C -1.653 -1.186 -2.294; Li 0.910 0.653 1.262; Li 0.999 -0.931 -0.991; Li -1.226 -0.971 0.634; Li -0.683 1.249 -0.905"}, "LiC4F9O (the monomer)": {"search": "The learned potential OrbMol-v2 relaxed 16 shaken starts, with its groups turned and its ligands swung about the metal. DFT relaxed the shape that it has in the crystal's start, and the potential's lowest. They ended within 0.3 kJ/mol.", "net_unpaired_electrons": 0, "ligand_atoms_at_bonding_distance": "Li has 1 F and 1 O", "dipole_D": 6.74, "structure_Å": "F -1.453 0.800 1.867; F -1.124 2.062 0.110; F -2.168 0.133 -0.093; F -0.507 -1.740 1.663; F 1.402 -1.994 0.629; F -0.475 -2.067 -0.510; F 1.648 -0.458 -1.620; F -0.303 0.399 -2.105; F 1.278 1.673 -1.242; O 1.175 0.663 1.143; C -1.149 0.759 0.554; C 0.169 -1.444 0.525; C 0.682 0.379 -1.191; C 0.272 0.114 0.321; Li 1.990 2.073 0.564"}}}, "notes_on_the_results": {"doubts": ["In the gas Li–F is over 6% from the crystal's length, so the molecule's own bonding changes as it leaves."]}, "run_times": ["r²SCAN single point on a molecule, to choose its spin, in VASP, 2 runs (15 to 60 atoms): 78 to 239 s each on 16 vCPUs (AMD EPYC, Intel Xeon).", "rev-vdW-DF2 relaxation of a crystal and its cell in VASP (240 atoms): 5,218 s on 32 vCPUs (AMD EPYC).", "single points on a crystal, up to r²SCAN+rVV10, in VASP (240 atoms): 2,651 s on 32 vCPUs (AMD EPYC).", "single points on a crystal, up to PBE0, in VASP (240 atoms): 27,466 s on 32 vCPUs (AMD EPYC).", "rev-vdW-DF2 single point on a molecule in its crystal's shape, in VASP (60 atoms): 322 s on 16 vCPUs (AMD EPYC).", "a search of a molecule's shapes, with the learned potential OrbMol-v2, 2 runs (15 to 60 atoms): 22 to 229 s each on 8 vCPUs (AMD EPYC).", "rev-vdW-DF2 relaxation of a molecule in VASP, 4 runs (15 to 60 atoms): 370 to 2,454 s each on 16 vCPUs (AMD EPYC).", "single points on a molecule, up to r²SCAN+rVV10, in VASP, 2 runs (15 to 60 atoms): 254 to 1,781 s each on 16 vCPUs (AMD EPYC).", "single points on a molecule, up to PBE0, in VASP, 2 runs (15 to 60 atoms): 138 to 4,931 s each on 16 vCPUs (AMD EPYC, Intel Xeon)."]}